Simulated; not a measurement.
{"formula": "Pd2PoO4", "space_group": "I4_1/a", "property": "electric field gradients and quadrupole couplings", "method": {"name": "r²SCAN", "program": "dft", "known_error": "In our tests on 74 crystals, 83 quadrupole couplings of various elements lay typically 10% from the measured ones, and within 25% four times in five, though small ones can be far off."}, "notes": ["The gradients are for atoms at rest. Vzz is the tensor's principal value of largest size. A coupling is the size of eQVzz/h, for the isotope's tabulated quadrupole moment Q (Stone, IAEA, INDC(NDS)-0833, 2021).", "Spin–orbit coupling is left out, which can move the gradients at and beside Po. In our tests it moved some heavy elements' by next to nothing, and Bi's in Bi₂Se₃ by over half.", "We haven't compared a gradient at Po with measurement, so the known error doesn't cover it.", "The remaining notes are on the crystal's structure and ground state.", "Nearly all the compounds of Po from which the hull is built are copies of like elements' compounds, so a missing competing phase is likelier than usual.", "The ground state's two gaps alone don't show whether spin–orbit coupling has inverted the bands.", "Without spin–orbit coupling, the gap in r²SCAN of a compound of Pb, Bi or Po can be far wider than the real one, as it is in PbTe and Bi₂Te₃."], "values": {"sites": {"Pd": {"Vzz_1e21_V_per_m2": null}, "Po": {"Vzz_1e21_V_per_m2": 16.7, "asymmetry": 0.0}, "O": {"Vzz_1e21_V_per_m2": -3.33, "asymmetry": 0.3, "Vzz_axis": "at 88° to its shortest bond (to Pd)", "isotope": "17O", "quadrupole_coupling_size_MHz": 2.06, "highest_NQR_line_MHz": 0.609}}}, "structure": {"origin_choice": 2, "cell": {"a": 5.878, "c": 9.888}, "sites": [["Pd", "8c", 0, 0, 0], ["Po", "4b", 0, 0.25, 0.625], ["O", "16f", 0.1594, 0.0617, 0.8203]], "relaxed_in": "r²SCAN", "starting_structure": "a guess, made by putting other elements into another crystal's structure, with its cell estimated from like compounds, by learned potentials and a fit to DFT's volumes"}, "ground_state": {"method": "r²SCAN", "program": "dft", "energy_above_hull_meV_per_atom": 20, "magnetic_order": "none"}, "notes_on_the_results": {"notes": ["In 10²¹ V/m², Vzz comes out as −18.9 (asymmetry 0.34) at Pd. That isn't given as a value, since it's what is left of large parts that cancel, on which our codes have disagreed.", "By Löwdin's projections, O's p orbital along the axis of Vzz holds 1.69 electrons, and the two across it 1.63 each on average. These counts move charge from anions to cations, so they compare only between sites with like neighbours, and to about 0.03 electron. In our tests an imbalance of under 0.2 electron followed the gradient poorly."]}, "run_times": {"this_property": ["r²SCAN single point with electric field gradients (14 atoms, 245 k-points): 20 s on 4 vCPUs (Intel Xeon).", "r²SCAN single point (14 atoms, 245 k-points): 25 s on 4 vCPUs (Intel Xeon).", "Together these used 3.0 vCPU-minutes."]}}